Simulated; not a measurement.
{"formula": "La3Pd4Ga2", "space_group": "C2/m", "property": "Bader charges", "method": {"name": "r²SCAN, with Bader's analysis of the density", "program": "our DFT code", "known_error": "In our tests on over 100 crystals, our DFT code's and VASP's mean charges of an element differed by 0.01 e in the median, and by about 0.3 e at most, in perchlorates, where our DFT code's match a calculation with all the electrons."}, "notes": ["Sites are numbered by element in the order of the structure's list, and are given only where an element's atoms differ by 0.05 e or more.", "A Bader charge is not an oxidation state: in a salt it's usually smaller, and in an alloy it also counts how the atoms share the space.", "Our own script averages the atoms' charges, and gives any maximum of the density on a bond between two like atoms of a non-metal or metalloid to those atoms.", "Electrons between the atoms, as in an electride, count as an atom's unless the density has a maximum there."], "caution": "The crystal's structure or ground state is in some doubt; see the notes after the results.", "values": {"mean_charges_e": {"La": 1.49, "Pd": -1.08, "Ga": -0.08}, "charges_of_unlike_sites_e": {"La1": 1.56, "La2": 1.46}, "mean_basin_volumes_Å3": {"La": 22.2, "Pd": 24.3, "Ga": 18.2}}, "structure": {"cell": {"a": 11.076, "b": 4.417, "c": 8.876, "beta": 112.83}, "sites": [["La", "2a", 0, 0, 0], ["La", "4i", 0.3611, 0, 0.3094], ["Pd", "4i", 0.0979, 0, 0.42], ["Pd", "4i", 0.2861, 0, 0.9282], ["Ga", "4i", 0.3424, 0, 0.673]], "relaxed_in": "r²SCAN", "starting_structure": "a calculated one from the Alexandria database"}, "ground_state": {"method": "r²SCAN", "program": "our DFT code", "energy_above_hull_meV_per_atom": 20, "magnetic_order": "none"}, "notes_on_the_results": {"notes": ["The remaining notes are on the crystal's structure and ground state.", "Learned potentials relaxed some other structures of this formula and put them higher, and DFT didn't calculate them, so one may still be lower."]}, "run_times": {"this_property": ["Our DFT code, r²SCAN single point with Bader charges (9 atoms, 480 k-points): 17 s on 16 vCPUs (AMD EPYC)."]}}